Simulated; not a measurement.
{"formula": "InSnBr3", "space_group": "R-3", "property": "band gap", "method": {"name": "HSE06, without phonons or spin–orbit coupling, but for the values that name the coupling", "program": "dft", "known_error": "In our tests on 31 oxides and halides of Zn, Cd, Ga, In, Ge, Sn or Sb, HSE06's gap was nearly always narrower than the measured one, by 0.55 eV on average."}, "notes": ["HSE06's band edges were sought on its k-mesh, at points where the ground state's bands lie at or near their edges, and where its own levels pointed to a narrower gap. So a place that symmetry doesn't fix is usually taken from those bands, and is only rough.", "The change that spin–orbit coupling makes to the gap is from HSE06 made self-consistent with it.", "If this is a halide perovskite, its gap with the coupling is far too narrow: in our tests by 0.5 eV with germanium, and in static cubic cells by 1.1 to 2.1 with tin and 1.5 with lead.", "Coordinates of k are in the reciprocal axes of the conventional cell."], "caution": "The crystal's structure or ground state is in some doubt; see the notes after the results.", "values": {"band_gap_eV": 2.94, "gap_type": "indirect", "valence_top_at": "Γ", "conduction_bottom_at": "near k = (0.07, 0.58, 0.49)", "least_direct_gap_eV": 3.13, "least_direct_gap_at": "near k = (0.06, 0.55, 0.46)", "band_gap_with_spin_orbit_eV": 2.9, "least_direct_gap_with_spin_orbit_eV": 3.09}, "structure": {"cell": {"a": 8.446, "c": 16.679}, "sites": [["In", "6c", 0, 0, 0.1043], ["Sn", "6c", 0, 0, 0.3481], ["Br", "18f", 0.0147, 0.2659, 0.2457]], "relaxed_in": "r²SCAN+rVV10", "starting_structure": "a calculated one from the Alexandria database"}, "ground_state": {"method": "r²SCAN+rVV10", "program": "dft", "energy_above_hull_meV_per_atom": 48, "band_gap_eV": 2.5, "band_gap_with_spin_orbit_eV": 2.47, "magnetic_order": "none"}, "notes_on_the_results": {"notes": ["The remaining notes are on the crystal's structure and ground state.", "The crystal's relaxation moved far from the starting structure.", "Another structure of this formula, one from the Materials Project in space group Fmm2, lies 22 meV per atom below the crystal."]}, "run_times": {"this_property": ["HSE06 single point with band energies, 2 runs (10 atoms): 15 s (16 k-points, bands at 2 k-points) and 20 s (3×3×3 k-mesh, bands at 5 k-points) on 16 vCPUs (AMD EPYC).", "HSE06+SOC single point with band energies (10 atoms, 16 k-points, bands at 2 k-points): 88 s on 16 vCPUs (AMD EPYC).", "Together these used 33 vCPU-minutes."]}}